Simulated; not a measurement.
{"formula": "Ag2CdGeTe4", "space_group": "I-42m", "property": "relaxed structure and formation energy", "method": {"name": "r²SCAN+rVV10", "program": "dft", "known_error": "On compounds with a large volume per atom in our tests, it missed measured formation enthalpies by 0.06 eV per atom and volumes by 1.7% on average. Its competing phases and elements may have used one too. Put on one zero, their energies agreed within 0.13 meV per atom in nine of ten, but about one magnetic run in fifty ended in another state."}, "notes": ["A learned potential took the relaxation's first steps, and DFT finished it. No distortion of lower symmetry was looked for, except any that an order of spins or orbitals brings, so the crystal may be unstable against one.", "The hull is built from a list of measured and predicted phases of these elements, in the same method. Most of those were relaxed by a learned potential and then loosely by DFT, which in a few left the potential's cell as it was.", "In our tests the cohesive energies of 22 transition metals missed by 0.4 eV per atom on average, and a compound carries its elements' errors in proportion.", "The formation energy is relative to fcc Ag, hcp Cd, diamond Ge and trigonal Te.", "Our list of phases has no other structure of this formula, so none was compared.", "r²SCAN+rVV10 puts Cu's and Ag's filled d levels too high, so such a compound's gap is typically 0.6 to 1.1 eV too narrow, and can close."], "caution": "Some of these results are doubtful; see the notes after them.", "values": {"formation_energy_eV_per_atom": -0.165, "energy_above_hull_meV_per_atom": 12, "cohesive_energy_eV_per_atom": 2.88, "band_gap_eV": 0.1, "gap_is_direct": true, "least_direct_gap_eV": 0.1, "density_g_per_cm3": 5.98, "volume_Å3_per_atom": 31.64, "magnetic_order": "none", "formation_energy_with_spin_orbit_eV_per_atom": -0.16, "band_gap_with_spin_orbit_eV": 0.0, "states_at_fermi_level_with_spin_orbit_per_eV_per_atom": 0.007, "dimensions_of_bonding": 3, "is_polar": false, "nearest_neighbours_Å": {"Ge–Te": 2.62, "Ag–Te": 2.75, "Cd–Te": 2.86}, "neighbours": {"Ag": "4 Te at 2.75 Å [AgTe₄ tetrahedron]", "Cd": "4 Te at 2.86 Å [CdTe₄ tetrahedron]", "Ge": "4 Te at 2.62 Å [GeTe₄ tetrahedron]", "Te": "1 Ge at 2.62 Å, 2 Ag at 2.75 Å and 1 Cd at 2.86 Å"}, "lowest_mixture_of_other_formulas": [{"formula": "Ag8GeTe6", "space_group": "Pna2_1", "share_of_atoms": 0.469, "formation_energy_eV_per_atom": -0.076, "structure_is_by_analogy": true}, {"formula": "CdTe", "space_group": "F-43m", "share_of_atoms": 0.25, "formation_energy_eV_per_atom": -0.517, "structure_is_from": "the Materials Project"}, {"formula": "GeTe", "space_group": "R-3m", "share_of_atoms": 0.188, "formation_energy_eV_per_atom": -0.069, "structure_is_from": "Alexandria"}, {"formula": "Te", "share_of_atoms": 0.094}], "energy_above_that_mixture_meV_per_atom": 12}, "structure": {"cell": {"a": 6.323, "c": 12.663}, "sites": [["Ag", "4d", 0, 0.5, 0.25], ["Cd", "2a", 0, 0, 0], ["Ge", "2b", 0, 0, 0.5], ["Te", "8i", 0.2335, 0.2335, 0.3756]], "relaxed_in": "r²SCAN+rVV10", "before_relaxation": {"source": "a calculated one from the Open Quantum Materials Database", "space_group": "I-42m", "cell": {"a": 6.419, "c": 12.9}, "sites": [["Ag", "4d", 0, 0.5, 0.25], ["Cd", "2a", 0, 0, 0], ["Ge", "2b", 0, 0, 0.5], ["Te", "8i", 0.2334, 0.2334, 0.3751]]}}, "notes_on_the_results": {"notes": ["The values with spin–orbit coupling rest on a further run, with no atom moved. All the others leave it out. The states at the Fermi level that it has with the coupling are averaged over about 0.1 eV, and the mesh of k-points doesn't resolve so few.", "With a gap as narrow as this crystal's, r²SCAN+rVV10 can put the wrong valley lowest, as it does in Ge.", "Through its 4 Te, Ag shares corners with 4 Ag (Ag–Te–Ag 109°), 4 Cd and 4 Ge. Through its 4 Te, Cd shares corners with 8 Ag and 4 Ge. Through its 4 Te, Ge shares corners with 8 Ag and 4 Cd.", "The relaxed crystal is itself among the listed phases, one from OQMD.", "No lower state came from starting with parallel spins.", "The band gap is direct, at Γ.", "With spin–orbit coupling it has no gap, as the valence and conduction bands touch."]}, "run_times": {"relaxation_and_ground_state": ["The learned potential PET-MAD, first guess at the structure, which DFT may not use (8 atoms): 9 s on 4 vCPUs (AMD EPYC).", "r²SCAN+rVV10 single point, 6 runs (8 atoms): from 12 s (147 k-points, light settings) to 32 s (392 k-points) on 4 vCPUs (AMD EPYC), summing to 2.0 min.", "r²SCAN+rVV10 relaxation (8 atoms, 147 k-points, 5 steps): 10 s on 16 vCPUs (AMD EPYC).", "r²SCAN+rVV10 single point with band energies (8 atoms, 200 k-points, bands at 99 k-points): 15 s on 16 vCPUs (AMD EPYC).", "r²SCAN+rVV10 single point with band energies (8 atoms, 200 k-points, bands at 3 k-points): 21 s on 4 vCPUs (AMD EPYC).", "r²SCAN+rVV10+SOC single point with band energies, 2 runs (8 atoms, 147 k-points): 16 s (bands at 9 k-points) and 93 s (with a search for the band edges over many further k-points) on 16 vCPUs (AMD EPYC).", "r²SCAN+rVV10+SOC single point with density of states (8 atoms, 75 k-points, 600-point k-mesh for the density of states): 74 s on 16 vCPUs (AMD EPYC).", "Together these used 66 vCPU-minutes."]}}